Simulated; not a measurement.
{"formula": "K2ErBiSe4", "space_group": "P2/m", "property": "relaxed structure and formation energy", "method": {"name": "r²SCAN+rVV10", "program": "Our DFT code, and our DFT code for spin–orbit coupling"}, "notes": ["A learned potential took the relaxation's first steps, and DFT finished it. No distortion of lower symmetry was looked for, except any that an order of spins or orbitals brings, so the crystal may be unstable against one.", "The values with spin–orbit coupling rest on a further run, with no atom moved. All the others leave it out. In our tests on four compounds of Pb, formation energies lay 0.12 eV per atom below measured enthalpies on average without the coupling, and 0.03 below with it.", "The hull is built from a list of measured and predicted phases of these elements, in the same method. Most of those were relaxed by a learned potential and then loosely by DFT, which in a few left the potential's cell as it was.", "A label such as K1 counts that element's sites, in the structure's order.", "Our list of phases has no other structure of this formula, so none was compared.", "Er is calculated as trivalent, with its 4f electrons held in the core, so their moment and levels are left out. Its PAW file is pslibrary's, regenerated with an added f projector that was set by agreement with VASP.", "Without spin–orbit coupling, the gap in r²SCAN+rVV10 of a compound of Pb, Bi or Po can be far wider than the real one, as it is in PbTe and Bi₂Te₃.", "With spin–orbit coupling a gap in r²SCAN+rVV10 is usually too narrow, so it needn't be nearer the real one than the gap without."], "values": {"formation_energy_eV_per_atom": -1.485, "energy_above_hull_meV_per_atom": 2, "band_gap_eV": 2.2, "gap_is_direct": false, "least_direct_gap_eV": 2.28, "density_g_per_cm3": 5.52, "volume_Å3_per_atom": 28.95, "magnetic_order_without_4f_moments": "none", "formation_energy_with_spin_orbit_eV_per_atom": -1.444, "band_gap_with_spin_orbit_eV": 1.67, "least_direct_gap_with_spin_orbit_eV": 1.72, "dimensions_of_bonding": 3, "is_polar": false, "nearest_neighbours_Å": {"Er–Se": 2.86, "Bi–Se": 2.94, "K–Se": 3.24}, "neighbours": {"K1": "6 Se at 3.24 Å [KSe₆ octahedron, angles 79 to 101°]", "K2": "6 Se at 3.31 Å [KSe₆ octahedron, angles 79 to 101°]", "Er": "6 Se at 2.86 Å [ErSe₆ octahedron, angles 86 to 94°]", "Bi": "6 Se at 2.94 Å [BiSe₆ octahedron, angles 85 to 95°]", "Se1": "2 Er at 2.86 Å, 1 Bi at 2.94 Å and 3 K (1 at 3.24 and 2 at 3.31 Å)", "Se2": "1 Er at 2.86 Å, 2 Bi at 2.94 Å and 3 K (2 at 3.24 and 1 at 3.31 Å)"}, "lowest_mixture_of_other_formulas": [{"formula": "KBiSe2", "space_group": "R-3m", "share_of_atoms": 0.5, "formation_energy_eV_per_atom": -0.928}, {"formula": "KErSe2", "space_group": "R-3m", "share_of_atoms": 0.5, "formation_energy_eV_per_atom": -2.045, "structure_is_by_analogy": true}], "energy_above_that_mixture_meV_per_atom": 2}, "structure": {"cell": {"a": 7.31, "b": 4.189, "c": 7.933, "beta": 107.6}, "sites": [["K", "1a", 0, 0, 0], ["K", "1e", 0.5, 0.5, 0], ["Er", "1f", 0, 0.5, 0.5], ["Bi", "1g", 0.5, 0, 0.5], ["Se", "2m", 0.2275, 0, 0.7074], ["Se", "2n", 0.2534, 0.5, 0.2876]], "relaxed_in": "r²SCAN+rVV10", "before_relaxation": {"source": "a calculated one from the Alexandria database", "space_group": "P2/m", "cell": {"a": 7.397, "b": 4.247, "c": 8.072, "beta": 107.55}, "sites": [["K", "1a", 0, 0, 0], ["K", "1e", 0.5, 0.5, 0], ["Er", "1f", 0, 0.5, 0.5], ["Bi", "1g", 0.5, 0, 0.5], ["Se", "2m", 0.2266, 0, 0.7046], ["Se", "2n", 0.2542, 0.5, 0.2906]]}}, "notes_on_the_results": {"notes": ["Through its 6 Se, Er shares edges with 2 Er and 4 Bi. Through its 6 Se, Bi shares edges with 4 Er and 2 Bi. That count leaves out K.", "The formation energy is relative to bcc K, hcp Er (with weak ferromagnetic 5d moments in r²SCAN+rVV10; another order or stacking of that metal may lie slightly lower), rhombohedral Bi and trigonal Se.", "Formation energies here have false steps from one lanthanide to the next. The energy above the hull mostly cancels these steps. These calculations overstate the lanthanides' contraction. In our r²SCAN tests against measured cells, insulators' volumes were typically 2% too large with Pr or Nd and 1 to 2% too small with Dy to Tm, against 0.5% too large with Y, La or Lu.", "No moments survive from a start with parallel spins.", "The band gap is indirect, from the zone-boundary point k = (0.5, 0, 0) to the zone-boundary point k = (0, 0, 0.5). The least direct gap lies at the zone-boundary point k = (0.5, 0, 0). Here k is in the reciprocal axes of the conventional cell.", "The earlier builds can't add it with PAW files that hold 4f electrons in the core. The two runs' gaps are 1.67 eV with the coupling and 2.19 eV without it, and the gap that is given adds that change to the ground state's own."], "on_the_method": {"known_error": "On compounds with a large volume per atom in our tests, it missed measured formation enthalpies by 0.06 eV per atom and volumes by 1.7% on average. Its competing phases and elements may have used any of our builds. Put on one zero, their energies agreed within 0.13 meV per atom in nine of ten, but about one magnetic run in fifty ended in another state."}}, "run_times": {"relaxation_and_ground_state": ["The learned potential PET-OMat, first guess at the structure, which DFT may not use (8 atoms): 7 s on 4 vCPUs (AMD EPYC).", "Our DFT code, r²SCAN+rVV10 single point, 2 runs (8 atoms): 20 s (36 k-points, spin-polarised) and 23 s (168 k-points) on 4 vCPUs (Intel Xeon).", "Our DFT code, r²SCAN+rVV10 relaxation (8 atoms, 36 k-points, 5 steps): 25 s on 4 vCPUs (Intel Xeon).", "Our DFT code, r²SCAN+rVV10 single point with band energies (8 atoms, 48 k-points, bands at 110 k-points): 13 s on 16 vCPUs (Intel Xeon).", "Our DFT code, r²SCAN+rVV10 single point with band energies, 2 runs (8 atoms, 48 k-points): 13 s (bands at 10 k-points) and 25 s (bands at 48 k-points) on 4 vCPUs (Intel Xeon).", "Our DFT code, r²SCAN+rVV10 single point with band energies (8 atoms, 32 k-points, bands at 12 k-points): 12 s on 4 vCPUs (Intel Xeon).", "Our DFT code, r²SCAN+rVV10+SOC single point with band energies (8 atoms, 32 k-points, bands at 12 k-points, with a search for the band edges over many further k-points): 76 s on 4 vCPUs (Intel Xeon).", "Together these used 17 vCPU-minutes."]}}